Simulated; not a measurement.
{"formula": "BN", "space_group": "Fmm2", "property": "a calculation that gave no result", "of": {"calculation": "a search for hops in a learned potential", "settings": {"ion": "B", "by": "vacancy"}}, "method": {"name": "a search for hops in a learned potential, for the crystal as relaxed in r²SCAN+rVV10", "program": "UPET 0.3.1, and the DFT code"}, "notes": ["The remaining notes are on the crystal's structure and ground state.", "The gap in r²SCAN+rVV10 is typically 20 to 30% too narrow, by our tests."], "structure": {"cell": {"a": 2.502, "b": 6.587, "c": 4.327}, "sites": [["B", "4a", 0, 0, 0], ["N", "4a", 0, 0, 0.3335]], "relaxed_in": "r²SCAN+rVV10", "starting_structure": "a calculated one from the Materials Project"}, "ground_state": {"method": "r²SCAN+rVV10", "program": "dft", "energy_above_hull_meV_per_atom": 0, "magnetic_order": "none"}, "notes_on_the_results": {"notes": ["No barrier is given for B by vacancies, since the search in the learned potential failed to reach the saddle of a hop that may decide the barrier, and a second search, in PET-OMat, gave no sound path either. So DFT had no sound path to calculate. The search ran in the learned potential PET-MAD, in a supercell of 64 atoms that repeats every 8.7 Å, with the crystal's lattice held. The vacancy and its saddles were then relaxed again in a cell of 256 atoms (13.2 Å), whose energies are given. The potential has no notion of charge. In PET-MAD the perfect supercell is slightly unstable: relaxed from small random shifts, its atoms end up to 0.36 Å from their sites, and its energy falls by 2.0 meV per atom, or 0.13 eV in all. The hops are those of the distorted supercell, with one of each kind standing for the rest. The vacancy is on a single site (1 atom of N has moved 1.0 Å). Energies are counted from the vacancy's lowest form. The lowest hops are one of 3.52 Å along ⟨110⟩, with its saddle at 2.65 eV; one of 3.94 Å along ⟨011⟩, at 2.67 eV; one of 2.50 Å along ⟨101⟩, at 2.84 eV in the smaller cell. A saddle that is given only for the smaller cell couldn't be followed into the larger. Of 6 candidate hops, 3 were followed to a saddle. As the potential relaxes them, without DFT, the hops that it followed to a saddle cross the crystal in the ab plane at 2.65 eV, which is at best an upper limit. That figure doesn't count as a value. Halfway along, and roughly relaxed by the potential in the smaller cell, one hop whose saddle wasn't reached lies at 0.63 eV. The search broke down there, so that is no result. Its band had its highest image at 15.66 eV when given up, which is no result either. The search was then repeated with PET-OMat as the potential. As the potential relaxes them, without DFT, the hops that it followed to a saddle cross the crystal in the ac plane at 2.57 eV, which is at best an upper limit. That figure doesn't count as a value. Halfway along, and roughly relaxed by the potential in the smaller cell, one hop whose saddle wasn't reached lies at 1.27 eV. The search broke down there, so that is no result. Its band had its highest image at 27.02 eV when given up, which is no result either. Every barrier, place, length and energy here, but the perfect crystal's, comes from structures that the learned potential relaxed and DFT didn't. Fixed settings of the search for hops, unless a run says otherwise: BFGS relaxes the defect's forms to 0.015 eV/Å or for 150 steps, whichever comes first. Each hop is first relaxed halfway along, in up to 5 of the roomiest ways past the atoms in between. Only hops that may bear on a barrier, and a few more, get a band, by one of those ways. Another way gets one only if its middle lies below that band's top, so a lower way can be missed. A band starts with 5 to 9 images between its ends, and has springs of 1 eV/Å² and the improved tangent. FIRE moves it to 0.3 eV/Å or for 25 steps, and then, with its top image climbing and looser limits for the others, to 0.04 eV/Å or for 80 steps. A band that passes a resting place is split there. A top image that hasn't settled is then moved on its own, by BFGS. A hop is given up if its ends relax to other places, if over 0.12 eV/Å is left on its top image, or if an atom jumps over 2.2 Å between images. In a larger cell BFGS relaxes each form and saddle to 0.01 eV/Å or for 110 steps, with a saddle kept from moving along its band. Any band still running 120 minutes into the search is stopped, and so is any relaxation at 180 minutes. Within one search, any second potential only recalculates the energies, with no atom moved, and its figures aren't given here."]}, "run_times": {"this_calculation": ["The learned potential PET-MAD, relaxations and nudged elastic bands for a vacancy's hops, then single points of the smaller cell in PET-OMat (63 atoms, at least 3 paths, minima and saddles relaxed again with 255 atoms): 23 min on 16 vCPUs (AMD EPYC).", "The learned potential PET-OMat, relaxations and nudged elastic bands for a vacancy's hops, then single points of the smaller cell in PET-MAD (63 atoms, at least 2 paths, minima and saddles relaxed again with 255 atoms): 11 min on 16 vCPUs (Intel Xeon).", "Together these used 9.2 vCPU-hours."]}}